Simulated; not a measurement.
{"formula": "Ti2Rh3Ge", "space_group": "Cmmm", "property": "optical response and colour of a metal", "method": {"name": "r²SCAN", "program": "dft", "known_error": "In our tests on 21 metals, its reflectance near 633 nm missed the measured one by 4 percentage points in the median, but by 19 to 28 in copper, TiN and AuAl₂, and in an earlier test by 38 in VN."}, "notes": ["The spectrum is that of independent particles, without local fields or spin–orbit coupling. The free electrons' damping isn't calculated, but taken as 0.1 eV. The transitions between bands are smeared by 0.1 eV, and their lifetimes, which would smooth peaks and dips, are left out.", "A reflectance is a flat surface's at normal incidence, and the colour is that of its mirror reflection in daylight. They and ε are means over polarisations. The film is free-standing and has that mean ε, and the sunlight is AM1.5G. The sphere is far smaller than the wavelength, and a value for a range is a mean over photon energy. The dip is the lowest clear local minimum from 390 to 750 nm, and its place is only rough.", "The lowest plasmon is taken as the first energy at which ε₁ rises through zero with an ε₂ under 2, or under 5 if that zero is sharp. The strongest peak of energy loss can lie far higher. Over 8 eV ε₁ often grazes zero, so the plasmon can be many eV wide, and another zero could have counted. Its energy hasn't been tested against measurement."], "structure": {"cell": {"a": 4.06, "b": 12.177, "c": 3.5}, "sites": [["Ti", "4i", 0, 0.3362, 0], ["Rh", "2c", 0.5, 0, 0.5], ["Rh", "4j", 0, 0.1682, 0.5], ["Ge", "2a", 0, 0, 0]], "relaxed_in": "r²SCAN", "starting_structure": "a calculated one from the Alexandria database"}, "values": {"unscreened_plasma_energy_of_free_electrons_eV": 4.29, "least_unscreened_plasma_energy_over_polarisations_eV": 2.54, "polarisation_of_plasmon_and_onset": "along c", "lowest_plasmon_eV": 14.56, "interband_onset_eV": null, "reflectance_percent": {"450 nm": 55, "550 nm": 51, "633 nm": 51, "650 nm": 51}, "permittivity_at_633_nm": {"ε1": 12, "ε2": 24}, "dip_in_reflectance": {"wavelength_nm": 670, "reflectance_percent": 50}, "interband_ε2": {"0.5 eV": 29, "0.75 eV": 31, "1 eV": 24, "1.25 eV": 26, "1.5 eV": 24, "2 eV": 24, "3 eV": 25, "5 eV": 11}, "colour_CIELAB": {"L*": 77, "a*": 0, "b*": -3, "C*": 3}, "sunlight_absorbed_by_an_opaque_piece_percent": 44, "daylight_through_a_10_nm_film_percent": 17, "width_of_hyperbolic_range_eV": 0.0, "absorption_of_a_small_sphere_in_water_um2_per_um3": {"400 to 700 nm": 8.6, "700 to 1350 nm": 4.7}, "mean_interband_ε2_from_800_to_2500_nm": 26}, "ground_state": {"method": "r²SCAN", "program": "dft", "energy_above_hull_meV_per_atom": 97, "magnetic_order": "none"}, "notes_on_the_results": {"notes": ["The free electrons' plasma energy is 4.29 eV (3.1 along a, 2.5 along b and 6.3 along c). The plasmon is given for light polarised along c, where the crystal conducts best. That polarisation's ε₁ first rises through zero at 1.53 eV, but with an ε₂ of 17 that is too damped to count as a plasmon. The lowest zero that is sharp, or has little loss, is the plasmon at 14.56 eV.", "For light polarised along c, the ε₂ of the transitions between bands is already over 1 at 0.3 eV, the lowest energy that is looked at, so no onset is given. A clear window, in which it stays under 1 just above the plasmon, is looked for only where the plasmon lies under 5 eV.", "At 633 nm, by axis, ε is 15 + 29i along a, 13 + 28i along b and 8.4 + 15i along c. Depending on the polarisation, it reflects 55% along a, 54% along b and 44% along c, a contrast of 11 points.", "The absorption of a small sphere of it in water has no strong, clear peak between 0.5 and 5 eV, but rises to 47 μm² per μm³ by 5 eV. The sphere's plasmon needs ε₁ near −3.5 and a small ε₂.", "From 0.42 eV to 1.52 eV, ε₁ is negative for one polarisation and positive for another, and that is the widest of several such stretches. But to count as hyperbolic it has to be larger in size than ε₂ in both, and no such range is 0.05 eV wide. Within that stretch it comes nearest at 0.64 eV, where ε is 11 + 34i along a, 27 + 37i along b and −73 + 32i along c."]}, "run_times": {"this_property": ["r²SCAN single point with independent-particle optics (6 atoms, 672 k-points, 336-point k-mesh for the optics, 100 bands, k·p interpolation between the k-points): 57 s on 4 vCPUs (AMD EPYC)."]}}